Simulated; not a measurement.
{"material": "amorphous SiO₂/largely crystalline HfO₂ with an oxide layer of Ca, at 3.6×10¹⁴ cations/cm²", "family": "thinner and thicker dipole layers between amorphous silica and largely crystalline hafnia", "design": {"dopant": "Ca", "codopant": null, "share": 50, "cations": 4}, "added_cations_1e14_per_cm2": {"Ca": 3.63}, "method": "Learned potentials made this structure. NEP89 quenched the two films, and PET-MAD relaxed them, and then, with every mass set to 25 u, melted the middle of the stack at 5000 K, held it at 3200 K for 4.5 ps, cooled it to 1400 K in 9 ps and then to 100 K, and relaxed it. r²SCAN at 500 eV (PAW, Γ point, dipole correction) then relaxed it for up to 12 steps, towards 0.12 eV/Å. Atoms tagged 0 stayed where the potentials put them, and those tagged 2 moved as one body. The undoped stacks' and crystalline oxides' values were calculated beforehand in the DFT code, with the same PAW files. A threshold shift is the vacuum step of a blank, which is the same stack with a layer of HfO₂, less this stack's. The blank's layer has as many cations as this one. What HSE06 adds to the blank is taken from a blank with eight. No cell was tested for whether bonds still join the silica to the hafnia.", "check_against_measurements": "At this dose the method failed its check. With La, Al and Y, mean shifts from the blank were 0.165 V off, where predicting no shift gives 0.166, though the three came out in the measured order. From the stack with no layer, which wasn't the check's zero, they were 0.05 V off. The measured values were interpolated or scaled from other doses, and the other elements and quantities are unchecked at this one. No measured shift was compared for Ca.", "limits": "There is no silicon channel, gate metal or fixed charge, and the layer was put at the interface by hand. The potentials have no explicit long-range electrostatics. PET-MAD's energies favour large dipoles more than r²SCAN's do, so it probably exaggerates differences between layers. The slab's free faces can set its gap. The melt's height is fixed by an assumed volume for each oxide, which the added thickness mostly repeats.", "note": "This is one small glass. Its step scatters from glass to glass by 0.6 to 1.2 V, depending on the layer, so only the mean of many is a prediction. A state's shares are as the DFT code divides it among the atoms, and another division would give other shares.", "zero_of_the_shifts": "The blank only adds HfO₂ to HfO₂, which should shift nothing, yet its vacuum step lies 0.21 ± 0.05 V from that of the stack with no layer, for an unknown cause. So the zero of these shifts is unsure by about that much, and those from the blank were mostly more negative than the measured ones.", "threshold_shift_of_all_cells_V": {"mean": -0.455, "standard_error": 0.08, "cells": 128, "mean_from_the_stack_with_no_layer": -0.241}, "r2SCAN": {"vacuum_step_hafnia_less_silica_eV": -2.507, "slab_gap_eV": 3.583, "highest_filled_state_shares": {"O": 0.95, "Si": 0.0, "Hf": 0.05, "Ca": 0.0}, "lowest_empty_state_shares": {"O": 0.37, "Si": 0.0, "Hf": 0.63, "Ca": 0.0}, "threshold_shift_V": 0.689, "largest_force_left_eV_per_angstrom": 0.08, "dopants": {"Ca": {"effective_coordination_number": 4.38, "oxygen_bond_angstrom": 2.373, "share_of_its_oxygens_on_Si": 0.71, "share_of_its_oxygens_on_Hf": 0.57}}, "Si_O_Si_bridges": 42, "oxygens_on_one_Si": 12, "O_O_bonds": 0}, "structure_from_the_learned_potentials": {"cell_angstrom": [10.5, 10.5, 28.0], "elements": "O O O Si O O Si Si O O O O O O Si O O Si Si O O O Si O O Si Si Si Si O O O Si Si O O O O O O O O O Si O Si O O O O O O Si Si Si O Si O Si O Si O O Si O Si Si O O O O O O O Hf Hf O O O Hf O O O Hf O Hf Hf O O O O Hf O Hf O O Hf O Hf O Hf O O Hf O Hf O O O O O O Hf O O O O Hf Hf Hf O O O O O Hf O Hf O O O Hf Hf Hf O O Hf O Hf O O O O O Ca O Ca Ca O O O Ca", "tags": "01010100010011000111100111110000001010000111001100110011100000001111001121211112211112222111111121111222212212222111221122211112121121122122112111111111", "positions_angstrom": [[1.491, 1.993, 8.967], [2.153, 4.238, 10.329], [9.067, 2.102, 5.461], [5.336, 4.998, 13.812], [9.126, 8.83, 7.618], [1.904, 6.964, 14.904], [10.117, 4.784, 8.342], [3.852, 3.66, 6.63], [1.049, 8.034, 7.685], [6.655, 8.764, 12.26], [8.272, 7.332, 5.618], [5.706, 0.946, 8.188], [7.711, 1.998, 9.925], [0.246, 10.176, 9.061], [5.2, 6.271, 7.244], [8.322, 10.027, 5.423], [3.523, 3.583, 8.19], [0.895, 0.835, 9.937], [2.541, 5.468, 14.926], [0.47, 3.782, 12.399], [6.409, 8.034, 14.851], [2.605, 4.09, 5.718], [10.39, 8.672, 8.621], [4.953, 8.357, 10.362], [8.462, 7.229, 13.436], [8.672, 1.931, 11.249], [5.934, 9.468, 10.978], [0.802, 4.637, 11.108], [1.323, 4.971, 6.092], [8.034, 4.657, 5.815], [4.728, 7.453, 6.239], [4.507, 6.543, 8.692], [7.152, 0.854, 8.939], [3.943, 8.838, 6.534], [2.454, 7.683, 10.245], [4.949, 4.838, 6.54], [10.125, 4.66, 9.94], [9.481, 3.463, 7.639], [6.614, 1.457, 5.742], [8.233, 0.871, 7.72], [0.058, 4.29, 5.353], [7.004, 10.002, 9.869], [3.085, 1.058, 12.976], [3.804, 7.857, 9.358], [1.112, 4.947, 7.72], [1.286, 8.006, 6.073], [10.238, 1.513, 10.876], [2.185, 0.229, 10.741], [4.82, 10.1, 6.108], [6.773, 6.34, 7.506], [3.731, 2.246, 10.477], [10.291, 7.773, 9.944], [9.26, 3.594, 6.021], [5.319, 1.043, 6.598], [2.722, 3.008, 9.451], [5.847, 5.236, 15.377], [3.51, 0.958, 11.448], [9.29, 6.03, 7.703], [9.034, 8.709, 5.994], [0.013, 8.662, 5.345], [8.076, 6.075, 6.622], [2.578, 8.879, 5.684], [1.52, 6.485, 5.595], [8.101, 0.973, 6.097], [4.94, 0.162, 11.445], [1.005, 7.641, 11.045], [6.891, 7.545, 13.339], [0.885, 6.157, 11.682], [3.565, 8.89, 8.113], [4.25, 2.17, 6.202], [0.805, 8.701, 12.22], [8.184, 0.79, 12.29], [6.92, 5.476, 21.949], [0.253, 8.705, 16.628], [4.207, 5.713, 22.049], [4.233, 8.758, 18.262], [3.716, 5.252, 13.848], [2.852, 9.092, 16.901], [10.042, 3.585, 18.128], [4.324, 1.811, 22.088], [8.231, 0.362, 22.091], [1.576, 4.133, 14.966], [7.548, 4.25, 18.933], [9.552, 8.86, 18.298], [2.464, 1.84, 16.877], [6.989, 7.404, 21.262], [1.425, 3.669, 20.48], [5.286, 7.426, 22.482], [0.005, 3.594, 22.068], [6.004, 6.228, 12.949], [3.033, 5.473, 16.52], [1.259, 3.514, 16.926], [5.747, 3.566, 13.261], [7.201, 2.173, 13.708], [8.302, 1.377, 19.8], [0.366, 5.573, 16.95], [9.582, 9.184, 21.884], [2.791, 7.065, 18.851], [3.968, 5.291, 18.296], [5.204, 6.991, 17.715], [9.513, 1.624, 18.147], [8.048, 8.162, 22.656], [8.334, 6.286, 20.118], [9.198, 5.213, 21.643], [5.715, 2.06, 20.656], [1.401, 0.183, 16.551], [2.738, 2.22, 21.007], [4.918, 5.5, 20.234], [8.61, 10.349, 17.388], [2.353, 5.126, 21.486], [3.002, 0.103, 22.248], [8.507, 9.117, 20.174], [6.409, 3.982, 20.501], [8.203, 7.535, 17.66], [3.381, 9.715, 19.874], [2.321, 4.09, 18.703], [10.281, 6.873, 22.128], [4.197, 9.04, 21.718], [6.742, 6.884, 16.426], [6.903, 0.482, 16.401], [4.655, 3.761, 22.563], [5.515, 0.121, 22.209], [8.042, 3.4, 21.547], [5.976, 2.065, 15.536], [0.218, 7.279, 18.849], [9.221, 5.528, 18.325], [8.175, 3.384, 14.857], [9.409, 1.905, 21.425], [5.655, 9.888, 17.558], [0.23, 0.456, 22.036], [5.235, 3.915, 17.882], [6.82, 3.656, 16.602], [6.851, 0.22, 20.583], [1.489, 7.21, 17.058], [1.024, 0.005, 14.63], [2.901, 7.454, 21.944], [1.711, 0.324, 20.515], [7.679, 2.068, 17.405], [1.317, 6.931, 20.737], [5.822, 8.875, 20.315], [0.374, 1.953, 19.956], [0.079, 5.197, 20.116], [0.859, 8.9, 20.851], [0.546, 10.488, 18.563], [9.191, 4.912, 13.442], [0.054, 1.83, 16.413], [1.338, 2.173, 13.705], [9.304, 9.542, 13.396], [8.335, 3.227, 12.154], [8.024, 5.327, 16.635], [7.708, 0.285, 14.658], [2.404, 9.145, 13.641]]}, "structure_after_r2SCAN": {"cell_angstrom": [10.5, 10.5, 28.0], "elements": "O O O Si O O Si Si O O O O O O Si O O Si Si O O O Si O O Si Si Si Si O O O Si Si O O O O O O O O O Si O Si O O O O O O Si Si Si O Si O Si O Si O O Si O Si Si O O O O O O O Hf Hf O O O Hf O O O Hf O Hf Hf O O O O Hf O Hf O O Hf O Hf O Hf O O Hf O Hf O O O O O O Hf O O O O Hf Hf Hf O O O O O Hf O Hf O O O Hf Hf Hf O O Hf O Hf O O O O O Ca O Ca Ca O O O Ca", "tags": "01010100010011000111100111110000001010000111001100110011100000001111001121211112211112222111111121111222212212222111221122211112121121122122112111111111", "positions_angstrom": [[1.491, 1.993, 8.967], [2.173, 4.322, 10.261], [9.067, 2.102, 5.461], [5.25, 5.202, 13.75], [9.126, 8.83, 7.618], [1.973, 7.326, 14.899], [10.117, 4.784, 8.342], [3.852, 3.66, 6.63], [1.049, 8.034, 7.685], [6.721, 8.873, 12.2], [8.272, 7.332, 5.618], [5.706, 0.946, 8.188], [7.643, 2.049, 9.905], [0.282, 10.159, 9.085], [5.2, 6.271, 7.244], [8.322, 10.027, 5.423], [3.523, 3.583, 8.19], [0.872, 0.856, 9.949], [2.452, 5.778, 14.861], [0.591, 3.707, 12.341], [6.454, 8.225, 14.758], [2.605, 4.09, 5.718], [10.39, 8.672, 8.621], [4.957, 8.348, 10.362], [8.459, 7.265, 13.376], [8.636, 2.022, 11.208], [5.951, 9.482, 10.902], [0.83, 4.635, 11.082], [1.323, 4.971, 6.092], [8.034, 4.657, 5.815], [4.728, 7.453, 6.239], [4.507, 6.543, 8.692], [7.152, 0.854, 8.939], [3.943, 8.838, 6.534], [2.444, 7.693, 10.268], [4.949, 4.838, 6.54], [10.13, 4.649, 9.942], [9.481, 3.463, 7.639], [6.614, 1.457, 5.742], [8.233, 0.871, 7.72], [0.058, 4.29, 5.353], [7.059, 9.979, 9.821], [3.275, 1.071, 12.973], [3.795, 7.85, 9.36], [1.112, 4.947, 7.72], [1.286, 8.006, 6.073], [10.158, 1.513, 10.816], [2.148, 0.295, 10.824], [4.82, 10.1, 6.108], [6.773, 6.34, 7.506], [3.704, 2.31, 10.489], [10.279, 7.754, 9.934], [9.26, 3.594, 6.021], [5.319, 1.043, 6.598], [2.702, 3.04, 9.437], [5.745, 5.49, 15.312], [3.547, 0.992, 11.407], [9.29, 6.03, 7.703], [9.034, 8.709, 5.994], [0.013, 8.662, 5.345], [8.076, 6.075, 6.622], [2.578, 8.879, 5.684], [1.52, 6.485, 5.595], [8.101, 0.973, 6.097], [4.96, 0.201, 11.274], [0.977, 7.642, 11.05], [6.908, 7.643, 13.265], [0.847, 6.152, 11.708], [3.565, 8.89, 8.113], [4.25, 2.17, 6.202], [0.741, 8.72, 12.206], [8.072, 0.934, 12.263], [6.854, 5.814, 21.904], [0.173, 9.044, 16.56], [4.142, 6.051, 22.004], [4.167, 9.055, 18.217], [3.608, 5.405, 13.798], [2.774, 9.453, 16.9], [9.998, 3.938, 18.054], [4.258, 2.148, 22.044], [8.166, 0.7, 22.046], [1.308, 4.594, 14.836], [7.557, 4.565, 18.967], [9.482, 9.188, 18.242], [2.393, 2.278, 16.341], [6.923, 7.742, 21.218], [1.359, 4.007, 20.435], [5.22, 7.764, 22.437], [-0.061, 3.932, 22.023], [5.887, 6.43, 12.879], [2.917, 5.613, 16.453], [1.167, 3.916, 16.818], [5.666, 3.766, 13.208], [7.172, 2.399, 13.636], [8.226, 1.715, 19.768], [0.283, 5.951, 16.902], [9.516, 9.522, 21.839], [2.729, 7.353, 18.782], [3.905, 5.575, 18.229], [5.089, 7.274, 17.606], [9.449, 1.978, 18.118], [7.982, 8.5, 22.611], [8.269, 6.624, 20.073], [9.132, 5.551, 21.598], [5.649, 2.398, 20.611], [1.334, 0.552, 16.427], [2.672, 2.558, 20.962], [4.852, 5.838, 20.189], [8.542, 10.689, 17.393], [2.287, 5.464, 21.441], [2.936, 0.44, 22.203], [8.441, 9.455, 20.129], [6.344, 4.32, 20.456], [8.149, 7.842, 17.592], [3.315, 10.042, 19.825], [2.257, 4.342, 18.63], [10.215, 7.211, 22.084], [4.131, 9.378, 21.673], [6.684, 7.15, 16.374], [6.86, 0.777, 16.365], [4.589, 4.099, 22.518], [5.45, 0.459, 22.164], [7.977, 3.738, 21.502], [5.908, 2.322, 15.465], [0.176, 7.644, 18.813], [9.132, 5.849, 18.288], [8.095, 3.663, 14.785], [9.343, 2.243, 21.38], [5.605, 10.137, 17.48], [0.164, 0.794, 21.991], [5.227, 4.23, 17.894], [6.728, 3.921, 16.482], [6.786, 0.558, 20.538], [1.416, 7.578, 17.016], [1.015, 0.314, 14.533], [2.835, 7.792, 21.899], [1.645, 0.662, 20.47], [7.611, 2.396, 17.357], [1.251, 7.269, 20.692], [5.756, 9.212, 20.27], [0.298, 2.302, 19.916], [0.016, 5.535, 20.063], [0.793, 9.238, 20.807], [0.516, 10.839, 18.508], [9.385, 5.019, 13.421], [-0.022, 2.138, 16.412], [1.802, 2.479, 13.814], [9.226, 9.732, 13.318], [8.37, 3.355, 12.1], [7.926, 5.593, 16.614], [7.719, 0.558, 14.663], [2.349, 9.394, 13.516]]}, "run_times": ["melt and quench of 2 cells with the learned potential PET-MAD, 64 runs (152 atoms): 1,801 to 5,402 s each on 4 vCPUs (AMD EPYC, Intel Xeon).", "r²SCAN relaxation, 128 runs (152 atoms): 85 to 883 s each on 16 vCPUs (AMD EPYC, Intel Xeon).", "HSE06 single point, 4 runs (152 atoms): 352 to 643 s each on 16 vCPUs (AMD EPYC, Intel Xeon)."]}